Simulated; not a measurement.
{"formula": "Sr2Ca2Ga3", "space_group": "C2/m", "property": "electric field gradients and quadrupole couplings", "method": {"name": "r²SCAN", "program": "dft", "known_error": "In our tests on 74 crystals, 83 quadrupole couplings of various elements lay typically 10% from the measured ones, and within 25% four times in five, though small ones can be far off."}, "notes": ["The gradients are for atoms at rest. Vzz is the tensor's principal value of largest size. A coupling is the size of eQVzz/h, for the isotope's tabulated quadrupole moment Q (Stone, IAEA, INDC(NDS)-0833, 2021). A site's number counts its element's sites in the structure's order."], "caution": "Some of these results are doubtful; see the notes after them.", "values": {"sites": {"Sr": {"Vzz_1e21_V_per_m2": 2.96, "asymmetry": 0.49, "isotope": "87Sr", "quadrupole_coupling_size_MHz": 21.8, "highest_NQR_line_MHz": 3.57}, "Ca": {"Vzz_1e21_V_per_m2": -0.99, "asymmetry": 0.13, "isotope": "43Ca", "quadrupole_coupling_size_MHz": 0.981, "highest_NQR_line_MHz": 0.21}, "Ga1": {"Vzz_1e21_V_per_m2": -4.68, "asymmetry": 0.73, "Vzz_axis": "at 59° to its shortest bond (to Ca)", "isotope": "69Ga", "quadrupole_coupling_size_MHz": 19.4, "highest_NQR_line_MHz": 10.5}, "Ga2": {"Vzz_1e21_V_per_m2": 7.27, "asymmetry": 0.88, "Vzz_axis": "along b", "isotope": "69Ga", "quadrupole_coupling_size_MHz": 30.1, "highest_NQR_line_MHz": 16.9}}}, "structure": {"cell": {"a": 14.454, "b": 3.933, "c": 8.525, "beta": 117.65}, "sites": [["Sr", "4i", 0.3927, 0, 0.2015], ["Ca", "4i", 0.3324, 0, 0.7113], ["Ga", "2a", 0, 0, 0], ["Ga", "4i", 0.0838, 0, 0.4779]], "relaxed_in": "r²SCAN", "starting_structure": "a calculated one from the Alexandria database"}, "ground_state": {"method": "r²SCAN", "program": "dft", "energy_above_hull_meV_per_atom": 82, "magnetic_order": "none"}, "notes_on_the_results": {"notes": ["By Löwdin's projections, Ga1's p orbital along the axis of Vzz holds 0.96 electrons, and the two across it 0.71 each on average; Ga2's p orbital along the axis of Vzz holds 0.69 electrons, and the two across it 0.86 each on average. These counts move charge from anions to cations, so they compare only between sites with like neighbours, and to about 0.03 electron. In our tests such counts followed large changes of a gradient, but not always those of about 10%.", "At Sr and Ca, a coarser mesh of k-points may change the gradient by up to a quarter, or by 0.04 × 10²¹ V/m² where it is small.", "Where the asymmetry is near 1, Vzz's sign and axis say little.", "The remaining notes are on the crystal's structure and ground state.", "The crystal's relaxation moved far from the starting structure."]}, "run_times": {"this_property": ["r²SCAN single point with electric field gradients, 2 runs (7 atoms): 14 s (864 k-points) and 22 s (1,920 k-points) on 16 vCPUs (AMD EPYC).", "r²SCAN single point (7 atoms, 432 k-points): 10 s on 16 vCPUs (AMD EPYC).", "Together these used 12 vCPU-minutes."]}}